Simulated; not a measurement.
{"series": "Responses to fields and strains: Fluorite oxides with 1 Gd on cation sites and 1 Ta on cation sites, in a cell of 32 formula units, stress-free", "what_changes": "the host", "about": "These values are gathered from the members' own records, and the series may have further members that aren't given here. A pair of members is compared in the methods that have both. The methods disagree on it if two put it in opposite orders, each by more than any stated margin, and it's otherwise too close to tell if one is within that margin. Signs are counted likewise. A percentage is null where the mean size is within the margin. Agreement between methods doesn't show that they're right.", "quantities": [{"quantity": "the polar phase's mean static permittivity", "methods_and_checks": ["DFT, for one domain at 0 K, from structures that the learned potential PET-MAD proposed. Each functional has its own relaxations. Against measurements, the static permittivity of stress-free cells in r²SCAN+rVV10 had errors of −31 to +145% (8 values) in HfO2 and its alloys and −11 to +27% (6 values) in ZrO2 and its alloys."], "members": [{"member": "Hf0.5Zr0.5O2", "r²SCAN+rVV10": 23.3, "r²SCAN": 24.1, "PBEsol": 24.6, "LDA": 23.1, "HSE06": 23.2}, {"member": "HfO2", "r²SCAN+rVV10": 21.4, "r²SCAN": 22.1, "PBEsol": 22.7, "LDA": 21.5, "HSE06": 21.3}, {"member": "ZrO2", "r²SCAN+rVV10": 25.3, "r²SCAN": 26.2, "PBEsol": 26.7, "LDA": 24.8, "HSE06": 25.2}], "agreement": {"margin": 0.2, "all methods": {"on_each_member's_sign": {"agree": 3, "disagree": 0}, "on_each_pair's_order": {"agree": 3, "disagree": 0}}, "r²SCAN against r²SCAN+rVV10": {"on_each_member's_sign": {"agree": 3, "disagree": 0}, "on_each_pair's_order": {"agree": 3, "disagree": 0}, "mean_difference": 0.8, "mean_absolute_difference_as_percent_of_the_mean_size": 3.4, "mean_absolute_difference_in_changes_between_members_as_percent_of_their_mean_size": 5.1}, "PBEsol against r²SCAN+rVV10": {"on_each_member's_sign": {"agree": 3, "disagree": 0}, "on_each_pair's_order": {"agree": 3, "disagree": 0}, "mean_difference": 1.33, "mean_absolute_difference_as_percent_of_the_mean_size": 5.7, "mean_absolute_difference_in_changes_between_members_as_percent_of_their_mean_size": 2.6}, "LDA against r²SCAN+rVV10": {"on_each_member's_sign": {"agree": 3, "disagree": 0}, "on_each_pair's_order": {"agree": 3, "disagree": 0}, "mean_difference": -0.2, "mean_absolute_difference_as_percent_of_the_mean_size": 1.1, "mean_absolute_difference_in_changes_between_members_as_percent_of_their_mean_size": 15.4}, "HSE06 against r²SCAN+rVV10": {"on_each_member's_sign": {"agree": 3, "disagree": 0}, "on_each_pair's_order": {"agree": 3, "disagree": 0}, "mean_difference": -0.1, "mean_absolute_difference_as_percent_of_the_mean_size": 0.4, "mean_absolute_difference_in_changes_between_members_as_percent_of_their_mean_size": 0.0}}}, {"quantity": "the polar phase's e33, in C/m²", "methods_and_checks": ["DFT, for one domain at 0 K, from structures that the learned potential PET-MAD proposed. Each functional has its own relaxations. Signs are for an axis along the polarisation, as counted from the fluorite structure. This quantity wasn't checked against measurements in HfO2 or ZrO2."], "members": [{"member": "Hf0.5Zr0.5O2", "r²SCAN+rVV10": -1.59, "r²SCAN": -1.45, "PBEsol": -1.49, "LDA": -1.66, "HSE06": -1.41}, {"member": "HfO2", "r²SCAN+rVV10": -1.45, "r²SCAN": -1.33, "PBEsol": -1.38, "LDA": -1.51, "HSE06": -1.35}, {"member": "ZrO2", "r²SCAN+rVV10": -1.73, "r²SCAN": -1.56, "PBEsol": -1.61, "LDA": -1.83, "HSE06": -1.48}], "agreement": {"margin": 0.015, "all methods": {"on_each_member's_sign": {"agree": 3, "disagree": 0}, "on_each_pair's_order": {"agree": 3, "disagree": 0}}, "r²SCAN against r²SCAN+rVV10": {"on_each_member's_sign": {"agree": 3, "disagree": 0}, "on_each_pair's_order": {"agree": 3, "disagree": 0}, "mean_difference": 0.143, "mean_absolute_difference_as_percent_of_the_mean_size": 9.0, "mean_absolute_difference_in_changes_between_members_as_percent_of_their_mean_size": 17.9}, "PBEsol against r²SCAN+rVV10": {"on_each_member's_sign": {"agree": 3, "disagree": 0}, "on_each_pair's_order": {"agree": 3, "disagree": 0}, "mean_difference": 0.0967, "mean_absolute_difference_as_percent_of_the_mean_size": 6.1, "mean_absolute_difference_in_changes_between_members_as_percent_of_their_mean_size": 17.9}, "LDA against r²SCAN+rVV10": {"on_each_member's_sign": {"agree": 3, "disagree": 0}, "on_each_pair's_order": {"agree": 3, "disagree": 0}, "mean_difference": -0.0767, "mean_absolute_difference_as_percent_of_the_mean_size": 4.8, "mean_absolute_difference_in_changes_between_members_as_percent_of_their_mean_size": 14.3}, "HSE06 against r²SCAN+rVV10": {"on_each_member's_sign": {"agree": 3, "disagree": 0}, "on_each_pair's_order": {"agree": 3, "disagree": 0}, "mean_difference": 0.177, "mean_absolute_difference_as_percent_of_the_mean_size": 11.1, "mean_absolute_difference_in_changes_between_members_as_percent_of_their_mean_size": 53.6}}}, {"quantity": "the polar phase's d33 with its plane clamped, in pm/V", "methods_and_checks": ["DFT, for one domain at 0 K, from structures that the learned potential PET-MAD proposed. Each functional has its own relaxations. Signs are for an axis along the polarisation, as counted from the fluorite structure. This quantity wasn't checked against measurements in HfO2 or ZrO2."], "members": [{"member": "Hf0.5Zr0.5O2", "r²SCAN+rVV10": -4.18, "r²SCAN": -3.78, "PBEsol": -4.06, "LDA": -4.41, "HSE06": -3.57}, {"member": "HfO2", "r²SCAN+rVV10": -3.66, "r²SCAN": -3.33, "PBEsol": -3.62, "LDA": -3.84, "HSE06": -3.32}, {"member": "ZrO2", "r²SCAN+rVV10": -4.72, "r²SCAN": -4.19, "PBEsol": -4.52, "LDA": -5.0, "HSE06": -3.8}], "agreement": {"margin": 0.05, "all methods": {"on_each_member's_sign": {"agree": 3, "disagree": 0}, "on_each_pair's_order": {"agree": 3, "disagree": 0}}, "r²SCAN against r²SCAN+rVV10": {"on_each_member's_sign": {"agree": 3, "disagree": 0}, "on_each_pair's_order": {"agree": 3, "disagree": 0}, "mean_difference": 0.42, "mean_absolute_difference_as_percent_of_the_mean_size": 10.0, "mean_absolute_difference_in_changes_between_members_as_percent_of_their_mean_size": 18.9}, "PBEsol against r²SCAN+rVV10": {"on_each_member's_sign": {"agree": 3, "disagree": 0}, "on_each_pair's_order": {"agree": 3, "disagree": 0}, "mean_difference": 0.12, "mean_absolute_difference_as_percent_of_the_mean_size": 2.9, "mean_absolute_difference_in_changes_between_members_as_percent_of_their_mean_size": 15.1}, "LDA against r²SCAN+rVV10": {"on_each_member's_sign": {"agree": 3, "disagree": 0}, "on_each_pair's_order": {"agree": 3, "disagree": 0}, "mean_difference": -0.23, "mean_absolute_difference_as_percent_of_the_mean_size": 5.5, "mean_absolute_difference_in_changes_between_members_as_percent_of_their_mean_size": 9.4}, "HSE06 against r²SCAN+rVV10": {"on_each_member's_sign": {"agree": 3, "disagree": 0}, "on_each_pair's_order": {"agree": 3, "disagree": 0}, "mean_difference": 0.623, "mean_absolute_difference_as_percent_of_the_mean_size": 14.9, "mean_absolute_difference_in_changes_between_members_as_percent_of_their_mean_size": 54.7}}}, {"quantity": "the tetragonal phase's mean static permittivity", "methods_and_checks": ["DFT, for one domain at 0 K, from structures that the learned potential PET-MAD proposed. Each functional has its own relaxations. Against measurements, the static permittivity of stress-free cells in r²SCAN+rVV10 had errors of −31 to +145% (8 values) in HfO2 and its alloys and −11 to +27% (6 values) in ZrO2 and its alloys."], "members": [{"member": "Hf0.5Zr0.5O2", "note": "Its own record lists a doubt. In r²SCAN+rVV10 the tetragonal cell would deform if it were wholly free, so its permittivity is only that of a held cell. The other methods weren't tested for that.", "PBEsol": 85.5, "LDA": 51.9, "HSE06": 83.7}, {"member": "HfO2", "note": "In r²SCAN, PBEsol and HSE06 the tetragonal cell has distorted with the cell's own period, and only 53 to 73% of the Hf and Zr that could have eight bonds keep them. That can halve its permittivity. The other methods are in a less distorted form. In r²SCAN+rVV10 the tetragonal cell would deform if it were wholly free, so its permittivity is only that of a held cell. The other methods weren't tested for that. The tetragonal phase's ions don't respond linearly to fields of ±1 MV/cm in r²SCAN+rVV10, so its linear values may hold only for much smaller ones. The tetragonal phase's atoms moved further after its cell was relaxed, which leaves a stress of 0.8 GPa in r²SCAN+rVV10 and 1.0 GPa in PBEsol.", "PBEsol": 61.5, "LDA": 62.1, "HSE06": 47.3}, {"member": "ZrO2", "r²SCAN": 68.2, "PBEsol": 59.5, "LDA": 42.3, "HSE06": 67.0}]}, {"quantity": "the monoclinic phase's mean static permittivity", "methods_and_checks": ["DFT, for one domain at 0 K, from structures that the learned potential PET-MAD proposed. Each functional has its own relaxations. Against measurements, the static permittivity of stress-free cells in r²SCAN+rVV10 had errors of −31 to +145% (8 values) in HfO2 and its alloys and −11 to +27% (6 values) in ZrO2 and its alloys."], "members": [{"member": "Hf0.5Zr0.5O2", "r²SCAN+rVV10": 18.8, "r²SCAN": 19.2, "PBEsol": 19.7, "LDA": 18.7, "HSE06": 18.4}, {"member": "HfO2", "r²SCAN+rVV10": 17.6, "r²SCAN": 18.0, "PBEsol": 18.6, "LDA": 17.8, "HSE06": 17.3}, {"member": "ZrO2", "r²SCAN+rVV10": 20.1, "r²SCAN": 20.4, "PBEsol": 20.9, "LDA": 19.7, "HSE06": 19.5}], "agreement": {"margin": 0.2, "all methods": {"on_each_member's_sign": {"agree": 3, "disagree": 0}, "on_each_pair's_order": {"agree": 3, "disagree": 0}}, "r²SCAN against r²SCAN+rVV10": {"on_each_member's_sign": {"agree": 3, "disagree": 0}, "on_each_pair's_order": {"agree": 3, "disagree": 0}, "mean_difference": 0.367, "mean_absolute_difference_as_percent_of_the_mean_size": 1.9, "mean_absolute_difference_in_changes_between_members_as_percent_of_their_mean_size": 4.0}, "PBEsol against r²SCAN+rVV10": {"on_each_member's_sign": {"agree": 3, "disagree": 0}, "on_each_pair's_order": {"agree": 3, "disagree": 0}, "mean_difference": 0.9, "mean_absolute_difference_as_percent_of_the_mean_size": 4.8, "mean_absolute_difference_in_changes_between_members_as_percent_of_their_mean_size": 8.0}, "LDA against r²SCAN+rVV10": {"on_each_member's_sign": {"agree": 3, "disagree": 0}, "on_each_pair's_order": {"agree": 3, "disagree": 0}, "mean_difference": -0.1, "mean_absolute_difference_as_percent_of_the_mean_size": 1.2, "mean_absolute_difference_in_changes_between_members_as_percent_of_their_mean_size": 24.0}, "HSE06 against r²SCAN+rVV10": {"on_each_member's_sign": {"agree": 3, "disagree": 0}, "on_each_pair's_order": {"agree": 3, "disagree": 0}, "mean_difference": -0.433, "mean_absolute_difference_as_percent_of_the_mean_size": 2.3, "mean_absolute_difference_in_changes_between_members_as_percent_of_their_mean_size": 12.0}}}]}